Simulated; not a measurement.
{"formula": "Sr2CoMoO6", "space_group": "P2_1/c", "property": "band gap and magnetic moments under pressure", "method": {"name": "r²SCAN+U (U = 2.3 eV on Co and 2.7 eV on Mo), from cells of slightly less and more volume with the shape and atoms relaxed, at 0 K", "program": "dft", "known_error": "In our tests of r²SCAN on nine mostly stiff crystals without moments, the gap's dE/d ln V was on average 1.0 eV from the measured one and its dE/dP 7 meV per GPa, though a soft crystal's error per GPa can be many times that, and those tests say nothing of a magnet's slopes."}, "notes": ["The remaining notes are on the crystal's structure and ground state.", "In our tests on oxides, the gap in r²SCAN with a U missed measured ones by 0.5 eV on average, and was about as often too wide as too narrow.", "r²SCAN+U can choose the wrong magnetic order, or give one to a crystal that really has none."], "structure": {"cell": {"a": 5.606, "b": 5.596, "c": 9.7, "beta": 125.42}, "sites": [["Sr", "4e", 0.247, 0.0193, 0.7499], ["Co", "2a", 0, 0, 0], ["Mo", "2d", 0.5, 0, 0.5], ["O", "4e", 0.2125, 0.2175, 0.4742], ["O", "4e", 0.2574, 0.7367, 0.4725], ["O", "4e", 0.3115, 0.007, 0.2604]], "relaxed_in": "r²SCAN+U (U = 2.3 eV on Co and 2.7 eV on Mo)", "starting_structure": "a calculated one from the Alexandria database"}, "values": {"gap_slope_with_pressure_meV_per_GPa": -25.6, "gap_slope_with_log_volume_eV": 3.77, "least_direct_gap_slope_with_log_volume_eV": 3.77, "log_moment_slope_with_log_volume": -0.02, "hydrostatic_bulk_modulus_GPa": 147}, "ground_state": {"method": "r²SCAN+U", "program": "dft", "energy_above_hull_meV_per_atom": 0, "band_gap_eV": 1.95, "magnetic_order": "antiferromagnetic"}, "notes_on_the_results": {"notes": ["With 2% less and more volume (steps of 0.02 in ln V), and the shape and atoms relaxed, in the same magnetic order, the pressure changes by +3.09 and −2.81 GPa, which is a bulk modulus of 147 GPa. Each 1% of volume changes a by 0.30%, b by 0.37% and c by 0.33%, and the angles too.", "The r²SCAN+U gap changes by −75 meV when squeezed and by +76 meV when stretched, so dE/d ln V is 3.77 eV and dE/dP is −25.6 meV per GPa.", "The gap stays direct, so the least direct gap has nearly the same slope.", "The integral of the spin density's size, which is 0.30 μB per atom, changes by +0.05% when squeezed and by −0.05% when stretched, so d ln m/d ln V is −0.02."]}, "run_times": {"this_property": ["r²SCAN+U relaxation in a fixed cell, 9 runs (40 atoms, 80 k-points, spin-polarised): from 68 s (2 steps) to 3.3 min (4 steps) on 16 vCPUs, summing to 18 min.", "r²SCAN+U single point with band energies, 3 runs (40 atoms, 80 k-points, spin-polarised): from 48 s to 63 s (both of those: bands at 35 k-points) on 16 vCPUs (AMD EPYC), summing to 2.7 min.", "Together these used 5.5 vCPU-hours."]}}